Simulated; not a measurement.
{"formula": "C5H6Cl2HgI2N2", "space_group": "P-1", "property": "relaxed structure and formation energy", "method": {"name": "r²SCAN+rVV10", "program": "dft", "known_error": "On molecular and organic crystals with hydrogen in our tests, none with a Hubbard U, it put 14 formation energies 0.1 eV per atom below their measured enthalpies, and made volumes 5% too small, on average. Its competing phases and elements may have used any of our builds. Put on one zero, their energies agreed within 0.13 meV per atom in nine of ten, but about one magnetic run in fifty ended in another state."}, "notes": ["The values with spin–orbit coupling rest on a further run, with no atom moved. All the others leave it out.", "The hull is built from a list of measured and predicted phases of these elements, in the same method. Most of those were relaxed by a learned potential and then loosely by DFT, which in a few left the potential's cell as it was.", "The formation energy leaves out zero-point energy, which matters with so much hydrogen.", "The cohesive energy is relative to free atoms, and not to free molecules.", "An organic compound can lie far above the hull and still keep, since its bonds change only over high barriers.", "The groups are judged by their atoms' distances, and leave out bonds to metals.", "A label such as C1 counts that element's sites, in the structure's order.", "Our list of phases has no other structure of this formula, so none was compared.", "In a crystal of molecules, the gap in r²SCAN+rVV10 was typically 35 to 45% narrower than by G₀W₀ in our tests.", "With spin–orbit coupling a gap in r²SCAN+rVV10 is usually too narrow, so it needn't be nearer the real one than the gap without."], "values": {"formation_energy_eV_per_atom": -0.119, "energy_above_hull_meV_per_atom": 312, "cohesive_energy_eV_per_atom": 3.92, "band_gap_eV": 3.38, "gap_is_direct": false, "least_direct_gap_eV": 3.46, "density_g_per_cm3": 3.48, "volume_Å3_per_atom": 16.42, "magnetic_order": "none", "formation_energy_with_spin_orbit_eV_per_atom": -0.119, "band_gap_with_spin_orbit_eV": 3.25, "least_direct_gap_with_spin_orbit_eV": 3.25, "covalent_groups_of_non_metals_per_formula_unit": {"C5H6Cl2N2": 1}, "dimensions_of_bonding": 0, "is_polar": false, "nearest_neighbours_Å": {"C–H": 1.09, "C–N": 1.35, "C–C": 1.36, "C–Cl": 1.68, "Hg–C": 2.14, "Hg–I": 2.73}, "neighbours": {"Hg": "1 C at 2.14 Å and 3 I (1 at 2.73, 1 at 2.83 and 1 at 3.47 Å) [HgCI₂ trigonal plane; 2 more C at 3.48 to 3.56 Å]", "C1 and C5": "3 H at 1.09 Å and 1 N at 1.45 Å", "C2 and C4": "1 C at 1.36 Å, 1 N at 1.38 Å (C–C–N 107°) and 1 Cl at 1.68 to 1.69 Å", "C3": "2 N at 1.35 Å (107° apart) and 1 Hg at 2.14 Å", "N1 and N2": "3 C at 1.35 to 1.45 Å", "H1, H2, H3, H4, H5 and H6": "1 C at 1.09 Å", "I1": "1 Hg at 2.73 Å", "I2": "2 Hg at 2.83 and 3.47 Å (91° apart)", "Cl1 and Cl2": "1 C at 1.68 to 1.69 Å"}, "shortest_distances_of_other_pairs_Å": {"Hg–N": 3.11, "Hg–Hg": 3.99}, "lowest_mixture_of_other_formulas": [{"formula": "NH4Cl", "space_group": "P-43m", "share_of_atoms": 0.5, "formation_energy_eV_per_atom": -0.706, "structure_is_from": "the Materials Project"}, {"formula": "C", "share_of_atoms": 0.278}, {"formula": "HgI2", "space_group": "Cmc2_1", "share_of_atoms": 0.125, "formation_energy_eV_per_atom": -0.332, "structure_is_from": "the Materials Project"}, {"formula": "HgCl2", "space_group": "Pnma", "share_of_atoms": 0.042, "formation_energy_eV_per_atom": -0.845, "structure_is_from": "the Materials Project"}, {"formula": "N2", "space_group": "P4_2/mnm", "share_of_atoms": 0.028, "formation_energy_eV_per_atom": -0.047, "structure_is_from": "the Materials Project"}, {"formula": "I2", "share_of_atoms": 0.028}], "energy_above_that_mixture_meV_per_atom": 312}, "measured": ["Measured at 150 K: a = 6.954 Å, b = 8.807 Å, c = 10.866 Å, α = 66.42°, β = 83.45° and γ = 82.19° (Pelz and Mohr, Organometallics, 2011; COD 4064146). The relaxed volume is 1.9% smaller. In the measured cell, the relaxed fractional coordinates put every atom but H within 0.15 Å of its measured place, and every H within 0.33 Å. A measured place of H is often rough, above all where it was found with X-rays, which hardly see H and put it too near the atom that it is bonded to.", "Measured: volume 16.75 Å³/atom (150 K, diffraction)."], "structure": {"cell": {"a": 6.959, "b": 8.599, "c": 11.004, "alpha": 66.56, "beta": 81.01, "gamma": 79.33}, "sites": [["Hg", "2i", 0.2407, 0.1464, 0.4935], ["C", "2i", 0.2105, 0.1233, 0.1808], ["C", "2i", 0.2536, 0.4325, 0.0694], ["C", "2i", 0.2608, 0.3168, 0.2896], ["C", "2i", 0.276, 0.558, 0.1099], ["C", "2i", 0.3091, 0.5739, 0.3278], ["N", "2i", 0.2447, 0.2848, 0.1814], ["N", "2i", 0.2806, 0.484, 0.2459], ["H", "2i", 0.0608, 0.134, 0.1575], ["H", "2i", 0.2011, 0.6881, 0.3084], ["H", "2i", 0.2317, 0.0246, 0.279], ["H", "2i", 0.2877, 0.4896, 0.4318], ["H", "2i", 0.3152, 0.091, 0.107], ["H", "2i", 0.4572, 0.6086, 0.3058], ["I", "2i", 0.2198, 0.1778, 0.7323], ["I", "2i", 0.2488, 0.7904, 0.5655], ["Cl", "2i", 0.2304, 0.4454, 0.9155], ["Cl", "2i", 0.2849, 0.7672, 0.0169]], "relaxed_in": "r²SCAN+rVV10", "before_relaxation": {"source": "a measured one from the Crystallography Open Database", "space_group": "P-1", "cell": {"a": 6.954, "b": 8.807, "c": 10.866, "alpha": 66.42, "beta": 83.45, "gamma": 82.19}, "sites": [["Hg", "2i", 0.2393, 0.1481, 0.4946], ["C", "2i", 0.2116, 0.1358, 0.1767], ["C", "2i", 0.2513, 0.443, 0.0658], ["C", "2i", 0.2516, 0.3209, 0.2909], ["C", "2i", 0.2732, 0.5593, 0.1115], ["C", "2i", 0.302, 0.5677, 0.3379], ["N", "2i", 0.2385, 0.2963, 0.1775], ["N", "2i", 0.2757, 0.4847, 0.2492], ["H", "2i", 0.0739, 0.1316, 0.1678], ["H", "2i", 0.2252, 0.6765, 0.3086], ["H", "2i", 0.2528, 0.0468, 0.2611], ["H", "2i", 0.2584, 0.4992, 0.4304], ["H", "2i", 0.2898, 0.1208, 0.1007], ["H", "2i", 0.4398, 0.5829, 0.3343], ["I", "2i", 0.2169, 0.1801, 0.7321], ["I", "2i", 0.2544, 0.8078, 0.5578], ["Cl", "2i", 0.2347, 0.4613, 0.906], ["Cl", "2i", 0.2887, 0.7671, 0.0189]]}}, "notes_on_the_results": {"notes": ["DFT reaches this structure both by itself and after a learned potential has taken the relaxation's first steps. No distortion of lower symmetry was looked for, except any that an order of spins or orbitals brings, so the crystal may be unstable against one.", "Through its 3 I, Hg shares an edge with 1 Hg. That count leaves out C, N and Cl.", "The strongest bonds, judged by their lengths, form separate HgC₅N₂H₆I₂Cl₂ groups, and the shortest contact between those is H–H at 2.83 Å. Between atoms other than H it is C–Cl at 3.34 Å.", "The formation energy is relative to solid Hg, graphite, N₂ molecules, H₂ molecules, solid I₂ and Cl₂ molecules.", "No moments survive from a start with parallel spins.", "The band gap is indirect, from the zone-boundary point k = (0.5, 0, 0.5) to the zone-boundary point k = (0, 0, 0.5). The least direct gap lies at the zone-boundary point k = (0, 0, 0.5). Here k is in the reciprocal axes of the conventional cell."]}, "run_times": {"relaxation_and_ground_state": ["The learned potential PET-MAD, first guess at the structure, which DFT may not use (36 atoms): 17 s on 4 vCPUs (Intel Xeon).", "r²SCAN+rVV10 single point, 3 runs (36 atoms): from 6 s (12 k-points) to 19 s (24 k-points, spin-polarised) on 16 vCPUs (AMD EPYC), summing to 38 s.", "r²SCAN+rVV10 relaxation, 5 runs (36 atoms): from 11 s (18 k-points, 2 steps) to 87 s (24 k-points, 18 steps) on 16 vCPUs, summing to 3.1 min.", "r²SCAN+rVV10 single point with band energies, 2 runs (36 atoms, 18 k-points): 14 s (bands at 30 k-points) and 29 s (bands at 95 k-points) on 16 vCPUs.", "r²SCAN+rVV10+SOC single point with band energies, 2 runs (36 atoms, 12 k-points): 24 s (bands at 13 k-points) and 39 s (with a search for the band edges over many further k-points) on 16 vCPUs.", "Together these used 89 vCPU-minutes."]}}